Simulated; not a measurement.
{"formula": "LiFePO4", "space_group": "Pnma", "property": "the electronic and static permittivities, Born charges and optical vibrations at Γ", "method": {"name": "the dielectric response, starting from the crystal as relaxed in revPBE+D3", "program": "our DFT code", "run_in": "revPBE+D3", "as_run": ["Our DFT code calculated the response to a field and the vibrations at Γ by perturbation theory in revPBE+D3, for the relaxed crystal, in its magnetic order."], "by_quantity": ["birefringence: revPBE+D3, of the electrons alone, at long wavelengths; in size", "refractive index: revPBE+D3, of the electrons alone, at long wavelengths"], "in_general": "Perturbation theory gives the electronic permittivity and, except in most magnets, the Born charges. Where it can't take the ground state's functional, another stands in. Harmonic vibrations give the ions' part. Against measurements, r²SCAN's electronic permittivity was typically 5% off (HSE06's 2%), at worst 31% high or 66% low, and the top frequency 3%. Across 120 crystals, r²SCAN's static permittivity was typically 4% off below 20, and 21% above. Our DFT code gives the electrons' response and force constants. A repeat uses VASP. Our own scripts take slopes where runs give only forces or Berry phases, impose symmetry and sum rules, find the modes, and apply Gonze and Lee's formulas.", "caveats": ["In our tests r²SCAN's ε∞ was 7% above measurement in GaAs, but 29% in Cu₂O, whose band edge has d states."]}, "notes": ["Our DFT code calculated the response to a field and the vibrations at Γ by perturbation theory in revPBE+D3, for the relaxed crystal, in its magnetic order."], "caution": "Some of these results are doubtful; see the notes after them.", "values": {"electronic_permittivity": 3.7, "static_permittivity": 9.6, "refractive_index": 1.925, "birefringence": 0.115, "lowest_optical_vibration_at_Γ_in_cm⁻¹": 71, "highest_vibration_at_Γ_without_the_longitudinal_shift_in_cm⁻¹": 1076, "highest_vibration_at_Γ_with_the_longitudinal_shift_in_cm⁻¹": 1123}, "structure": {"cell": {"a": 10.352, "b": 6.006, "c": 4.69}, "sites": [["Li", "4a", 0, 0, 0], ["Fe", "4c", 0.2162, 0.25, 0.4706], ["P", "4c", 0.4066, 0.25, 0.9185], ["O", "4c", 0.0445, 0.25, 0.7143], ["O", "4c", 0.4077, 0.25, 0.2456], ["O", "8d", 0.1655, 0.5439, 0.2846]], "relaxed_in": "revPBE+D3", "starting_structure": "a measured one from the Crystallography Open Database"}, "notes_on_the_results": {"notes": ["Electronic permittivity ε∞, with the ions held: 3.68 along a, 3.94 along b and 3.49 along c, with a mean of 3.70. Well below the gap and above the vibrations, the mean gives a refractive index of 1.925, and the birefringence is 0.115. In revPBE+D3, whose gaps are usually too narrow, the least direct gap is only 0.60 eV, so the index and the figures that follow from it may be too large. In our tests r²SCAN's ε∞ was 7% above measurement in GaAs, but 29% in Cu₂O, whose band edge has d states.", "Born charges in e, as means over directions: Li +1.13 (principal values +0.86, +1.17 and +1.37), Fe +2.45 (principal values +2.04, +2.51 and +2.80), P +3.52, O1 −1.73 (principal values −2.49, −1.40 and −1.29), O2 −1.65 (principal values −2.38, −1.37 and −1.20), O3 −1.86 (principal values −2.72, −1.70 and −1.15).", "Static permittivity, with the ions free and the cell held: 10.6 along a, 9.60 along b and 8.60 along c, with a mean of 9.59. Of the 5.89 that the ions add to the mean, 1.71 comes from the vibration at 220 cm⁻¹ (kinetic energy 35% Fe, 28% O and 27% Li), 0.63 from that at 344 cm⁻¹ (60% Li and 31% O) and 0.48 from that at 225 cm⁻¹ (53% O, 32% Li and 11% Fe). The lowest vibration that adds 0.1 or more is at 177 cm⁻¹ (42% Fe, 35% O and 17% P), and adds 0.29. The polar vibrations' mean frequency, weighted by what each adds and taken over inverse squares, is 258 cm⁻¹. That leaves out those under 169 cm⁻¹, which together add only 0.10.", "Optical vibrations at Γ, without the longitudinal shift, run from 71 to 1076 cm⁻¹, and number 81. The lowest one's kinetic energy is 44% O, 24% Fe and 24% P, and the highest one's 56% O and 43% P. With the field that a long polar wave brings, the highest frequency in any direction is 1123 cm⁻¹."], "on_the_method": {"caveats": ["In revPBE+D3, whose gaps are usually too narrow, the least direct gap is only 0.60 eV, so the index and the figures that follow from it may be too large.", "D3's coefficients change steeply with this crystal's size, which may have given it a false cell, energy, modulus or magnetic order."]}}, "run_times": {"this_calculation": ["Our DFT code, revPBE+D3 DFPT Γ-point phonons, permittivity and Born charges with their ground state (28 atoms, 120 k-points, 240-point k-mesh for the field's response in a reduced basis, spin-polarised): 99 min on 16 vCPUs (Intel Xeon)."]}}